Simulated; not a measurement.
{"formula": "AgGa5Se4S4", "space_group": "P-42m", "property": "lattice thermal conductivity", "of": {"temperature_K": 300}, "method": {"name": "the phonons' Boltzmann equation with three-phonon, four-phonon and isotope scattering, and wave-like tunnelling between branches, on forces from r²SCAN", "program": "The DFT code, phono3py 4.13 and FourPhonon 1.3, with our own scripts for the force constants", "known_error": "In our test of r²SCAN near 300 K on 44 crystals that are bonded in three dimensions, it lay typically 13% above single crystals' measured values and 50% above polycrystals', and one in ten was off by a factor of 2."}, "notes": ["Se and S are ordered here on sites with like surroundings, over which a real sample may mix them at random. The conductivity is the ordered model's. Scattering by disorder is left out, so the disordered alloy's may be several times lower, above all where it mixes unlike masses.", "The conductivity is a mean over directions, for the perfect lattice as it is at 0 K, whether or not that survives to this temperature.", "The force constants were fitted to the forces in 100 randomly displaced supercells, with Born charges found by perturbation theory with r²SCAN.", "The strongest bonds set the cubic forces' share, which says little of a loosely held atom.", "The carriers' medians are weighted by the heat that each mode carries, and that of the free path needn't be the product of the other two. These medians follow whichever modes still carry the heat, so more scattering can raise them.", "The carriers' speed along a direction is only its part that way, and the figures that name no direction are of the mean.", "Branches are counted from the lowest at each wavevector.", "The phonons' mesh has 605 wavevectors, and a listed mode's share of the heat is that of all its equivalent wavevectors together. The modes nearest Γ also stand for the longer waves that the mesh misses, so their shares, and those of the lowest frequencies, depend on the mesh. The four-phonon rates are sampled at random, so the lifetime and share of a mode that is scattered mostly that way can be far off.", "Tunnelling between branches is in the conductivity, and is left out of the shares of the heat and of the medians.", "An element's sites are numbered in the order in which the structure lists them.", "Wavevectors q are in the reciprocal axes of the conventional cell.", "The remaining notes are on the crystal's structure and ground state.", "r²SCAN puts Cu's and Ag's filled d levels too high, so such a compound's gap is typically 0.6 to 1.1 eV too narrow, and can close."], "values": {"conductivity_W_per_m_K": 2.9, "conductivity_by_axis_W_per_m_K": {"a": 3.8, "b": 3.8, "c": 1.0}, "isotopically_pure_conductivity_W_per_m_K": 2.9, "conductivity_in_100_nm_grains_W_per_m_K": 1.9, "conductivity_by_axis_within_one_100_nm_grain_W_per_m_K": {"a": 2.5, "b": 2.5, "c": 0.5}, "frequency_below_which_heat_is_carried_in_100_nm_grains_cm-1": {"50%": 54, "90%": 113}, "percent_of_heat_by_the_lowest_three_branches_in_100_nm_grains": 42, "lattice_thermal_diffusivity_mm2_per_s": 1.8, "isochoric_heat_capacity_MJ_per_m3_K": 1.62, "heat_carriers": {"median_free_path_nm": 29, "median_speed_km_per_s": 1.7, "median_lifetime_ps": 15, "percent_of_heat_capacity_that_carries_half_the_heat": 1.0}, "heat_carriers_along_the_best_direction": {"median_speed_km_per_s": 1.4, "median_lifetime_ps": 13, "percent_of_heat_capacity_that_carries_half_the_heat": 0.84}, "heat_carriers_along_the_worst_direction": {"median_speed_km_per_s": 1.3, "median_lifetime_ps": 67, "percent_of_heat_capacity_that_carries_half_the_heat": 0.06}, "frequency_below_which_heat_is_carried_cm-1": {"50%": 35, "90%": 97}, "percent_of_heat_by_frequency_cm-1": {"0 to 20": 25, "20 to 40": 28, "40 to 60": 16, "60 to 80": 13, "80 to 100": 9, "100 to 120": 3, "120 to 140": 1, "over 140": 4}, "percent_of_heat_by_branch": {"1": 23, "2": 21, "3": 15, "4": 7, "5": 4, "6": 4, "7 to 42": 25}, "modes_that_carry_the_most_heat": [{"branch": 1, "at": "q = (1/11, 0, 0)", "equivalent_wavevectors": 4, "frequency_cm-1": 11, "speed_km_per_s": 2.0, "lifetime_ps": 290, "percent_of_heat": 6.7}, {"branch": 3, "at": "q = (1/11, 0, 0)", "equivalent_wavevectors": 4, "frequency_cm-1": 21, "speed_km_per_s": 3.6, "lifetime_ps": 62, "percent_of_heat": 4.5}, {"branch": 2, "at": "q = (1/11, 0, 0)", "equivalent_wavevectors": 4, "frequency_cm-1": 17, "speed_km_per_s": 2.8, "lifetime_ps": 100, "percent_of_heat": 4.3}, {"branch": 1, "at": "q = (1/11, 0, 1/5)", "equivalent_wavevectors": 8, "frequency_cm-1": 15, "speed_km_per_s": 1.7, "lifetime_ps": 110, "percent_of_heat": 3.2}, {"branch": 3, "at": "q = (1/11, 0, 1/5)", "equivalent_wavevectors": 8, "frequency_cm-1": 28, "speed_km_per_s": 2.9, "lifetime_ps": 30, "percent_of_heat": 2.5}, {"branch": 2, "at": "q = (1/11, 0, 1/5)", "equivalent_wavevectors": 8, "frequency_cm-1": 21, "speed_km_per_s": 2.5, "lifetime_ps": 40, "percent_of_heat": 2.4}, {"branch": 2, "at": "q = (1/11, 1/11, 0)", "equivalent_wavevectors": 4, "frequency_cm-1": 19, "speed_km_per_s": 2.5, "lifetime_ps": 80, "percent_of_heat": 2.4}, {"branch": 1, "at": "q = (1/11, 1/11, 0)", "equivalent_wavevectors": 4, "frequency_cm-1": 13, "speed_km_per_s": 1.6, "lifetime_ps": 190, "percent_of_heat": 2.2}], "heat_capacity_weighted_anharmonic_linewidth_percent_of_frequency": 1.6, "cubic_forces_at_classical_thermal_displacements_percent_of_harmonic": 18, "four_phonon_percent_of_heat_carrying_phonons_scattering": 16, "tunnelling_percent_of_conductivity": 5}, "structure": {"cell": {"a": 5.365, "c": 11.431}, "sites": [["Ag", "1a", 0, 0, 0], ["Ga", "1b", 0.5, 0.5, 0.5], ["Ga", "4m", 0, 0.5, 0.2694], ["Se", "4n", 0.2672, 0.2672, 0.146], ["S", "4n", 0.243, 0.243, 0.606]], "relaxed_in": "r²SCAN", "starting_structure": "a calculated one, made by putting other elements into a structure from the Materials Project or the Crystallography Open Database and relaxing it with the learned potential PET-OMat"}, "ground_state": {"method": "r²SCAN", "program": "dft", "energy_above_hull_meV_per_atom": 13, "magnetic_order": "none"}, "notes_on_the_results": {"notes": ["The conductivity would be 22% higher without four-phonon scattering, and unchanged in the relaxation-time approximation.", "Our own correction for the longest sound waves, which phono3py's mesh samples poorly, gives 13% of the conductivity.", "The grains' walls are taken to scatter every phonon. The conductivity in grains includes 0.15 W/(m K) of tunnelling, which was calculated again with the walls' scattering added to the modes' widths. The values by axis within one grain include tunnelling.", "Tunnelling isn't calculated again for the mean values without four-phonon scattering and with one isotope of each element, but is held at 0.15 W/(m K).", "By the fitted force constants, the lowest optical mode at Γ is 41 cm⁻¹, moving the atoms mostly perpendicular to c, with 47% of its kinetic energy on Ag, 34% on Se and 17% on Ga (14% on Ga2); and the lowest mode of the waves that double the cell, at Z, is 20 cm⁻¹, moving the atoms mostly perpendicular to c, with 40% of its kinetic energy on Ga (31% on Ga2), 32% on Se, 14% on Ag and 14% on S. Under 40 cm⁻¹ the fit can be off by tens of cm⁻¹, and can hide a weak instability. A mode can be low because its atoms are heavy, so these shares needn't show which atom is held most loosely.", "A separate calculation of its harmonic spectrum, by frozen waves, found no imaginary mode at its own wavevectors."]}, "run_times": {"this_property": ["Drawing of randomly displaced supercells: 2 s on 4 vCPUs (AMD EPYC).", "r²SCAN single point, 102 runs: from 10 s (70 atoms, 3 k-points) to 41 s (70 atoms, 10 k-points) on 16 vCPUs (AMD EPYC), summing to 32 min.", "r²SCAN single point, 2 runs (42 atoms, 6 k-points): 21 to 23 s each on 4 vCPUs (AMD EPYC).", "r²SCAN DFPT permittivity and Born charges with their ground state (14 atoms, 64 k-points, further k-points of its own for the field's response): 53 s on 16 vCPUs (AMD EPYC).", "phono3py and FourPhonon, phonon Boltzmann transport with three-phonon scattering and randomly sampled four-phonon processes, after a fit of force constants to given forces (14 atoms, 605 three-phonon q-points): 3.0 min on 16 vCPUs (AMD EPYC).", "Together these used 9.7 vCPU-hours."]}}